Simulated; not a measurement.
{"formula": "TiPtZn", "space_group": "P6_3/mmc", "property": "magnetic ground state among collinear orders", "method": {"name": "r²SCAN", "program": "dft", "known_error": "On metals with no moment on V to Ni or in an f shell in our tests, it told rightly whether a magnet has a net moment or is an antiferromagnet in 4 of 7, gave moments to 7 of 18 that have no magnetic order, and made weak magnets' moments several times too large. Its competing phases and elements may have used any of our builds. Put on one zero, their energies agreed within 0.13 meV per atom in nine of ten, but about one magnetic run in fifty ended in another state."}, "notes": ["The moments are spins alone, and a site's is that within a sphere whose radius is about 0.4 of its atom's shortest bond.", "The values with spin–orbit coupling rest on a further run, with no atom moved and the spins started along c. All the others leave it out."], "caution": "Some of these results are doubtful; see the notes after them.", "structure": {"cell": {"a": 4.394, "c": 5.316}, "sites": [["Ti", "2a", 0, 0, 0], ["Pt", "2c", "1/3", "2/3", 0.25], ["Zn", "2d", "1/3", "2/3", 0.75]], "relaxed_in": "r²SCAN", "starting_structure": "a calculated one, made by putting other elements into a structure from the Materials Project or the Crystallography Open Database and relaxing it with the learned potential PET-OMat"}, "values": {"magnetic_order": "antiferromagnetic", "kind_of_order_is_decided_in_this_method": true, "net_moment_μB_per_formula_unit": 0.0, "site_moments_μB": {"Ti": [0.39, -0.39]}, "with_spin_orbit": {"sizes_of_spin_moments_μB": {"Ti": 0.39}}, "without_it_on_the_same_k_points": {"sizes_of_spin_moments_μB": {"Ti": 0.39}}, "list_of_orders": [{"order": "spins opposed in half of the Ti–Ti pairs at 2.64 Å and 1/3 at 4.40 Å", "energy_meV_per_magnetic_atom": -6.7}, {"order": "the ground state's order (spins opposed in half of the Ti–Ti pairs at 2.64 Å and 2/3 at 4.40 Å)", "energy_meV_per_magnetic_atom": -6.4}, {"order": "spins opposed in half of the Ti–Ti pairs at 2.64 Å and none at 4.40 Å (0.3 μB on Ti)", "energy_meV_per_magnetic_atom": -5.4}, {"order": "no moments", "energy_meV_per_magnetic_atom": 0}]}, "ground_state": {"method": "r²SCAN", "program": "dft", "energy_above_hull_meV_per_atom": 36}, "notes_on_the_results": {"notes": ["By their coarse meshes of k-points, the list's energies can be several meV off.", "The crystal lies 36 meV per atom above another structure of this formula, one built by analogy with a form of TiNiZn, in space group Cmcm.", "Spins are opposed in half of the Ti–Ti pairs at 2.66 Å. The spins form (101) layers 1.5 Å apart, two up and two down. Only some starts reach its moments, and DFT often gives such a metal moments that the real one lacks, so this one's may not be real.", "This is the lowest state found from ten collinear starts. The list's distances and energies, per Ti, are from rougher runs with fewer k-points, on the structure relaxed from parallel spins. With the two compared states relaxed and with the full k-points, this state lies 15.9 meV per Ti below the state without moments. The order that is lowest in the list ends 2.1 meV per Ti above this one.", "In its magnetic order, a distortion shifts atoms by up to 0.02 Å, which is averaged out in the structure that is given."]}}